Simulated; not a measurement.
{"formula": "CuSe4S2Br2", "space_group": "P-1", "property": "electric field gradients and quadrupole couplings", "method": {"name": "r²SCAN+rVV10", "program": "dft", "known_error": "In our tests on 74 crystals, none a known magnet or with a U, 83 quadrupole couplings lay typically 10% from the measured ones, but small ones can be far off, and in four salts with nearly degenerate d orbitals Fe's Mössbauer splittings were mostly 1.6 to 3 times too large."}, "notes": ["The gradients are for atoms at rest. Vzz is the tensor's principal value of largest size. A coupling is the size of eQVzz/h, for the isotope's tabulated quadrupole moment Q (Stone, IAEA, INDC(NDS)-0833, 2021). A site's number counts its element's sites in the structure's order.", "The gradients are those of the magnetic state, whose order, uneven filling of the orbitals or slight distortion can give a site a gradient or an asymmetry that the structure's symmetry forbids. Where it makes a site's atoms differ, the largest is given. An NQR line leaves out the hyperfine field of that order, which would split it.", "The remaining notes are on the crystal's structure and ground state.", "r²SCAN binds monovalent Cu in halides too weakly against divalent Cu and the metal, by 0.3 to 0.5 eV for each Cu atom in our tests against measurement. So it makes the real CuCl, CuBr and CuI unstable, and halides with less Cu too stable.", "Without a U, the gap in r²SCAN+rVV10 of a compound with moments on an open d shell can be several times too narrow.", "r²SCAN+rVV10 can choose the wrong magnetic order, or give one to a crystal that really has none."], "caution": "The crystal's structure or ground state is in some doubt; see the notes after the results.", "values": {"sites": {"Cu": {"Vzz_1e21_V_per_m2": -6.59, "asymmetry": 0.29, "Vzz_axis": "at 85° to its shortest bond (to Se)", "isotope": "63Cu", "quadrupole_coupling_size_MHz": 35.1, "highest_NQR_line_MHz": 17.8}, "Se1": {"Vzz_1e21_V_per_m2": -66.7, "asymmetry": 0.27}, "Se2": {"Vzz_1e21_V_per_m2": -45.3, "asymmetry": 0.32}, "S": {"Vzz_1e21_V_per_m2": -27.3, "asymmetry": 0.41, "isotope": "33S", "quadrupole_coupling_size_MHz": 45.8, "highest_NQR_line_MHz": 23.5}, "Br": {"Vzz_1e21_V_per_m2": 25.3, "asymmetry": 0.11, "isotope": "79Br", "quadrupole_coupling_size_MHz": 189, "highest_NQR_line_MHz": 94.6}}}, "structure": {"cell": {"a": 4.105, "b": 7.665, "c": 7.909, "alpha": 65.95, "beta": 87.22, "gamma": 83.97}, "sites": [["Cu", "1a", 0, 0, 0], ["Se", "2i", 0.1537, 0.2328, 0.4775], ["Se", "2i", 0.1634, 0.7208, 0.2792], ["S", "2i", 0.069, 0.5141, 0.7557], ["Br", "2i", 0.4351, 0.8636, 0.8565]], "relaxed_in": "r²SCAN+rVV10", "starting_structure": "a calculated one, made by putting other elements into a structure from the Materials Project or the Crystallography Open Database and relaxing it with the learned potential PET-OMat"}, "ground_state": {"method": "r²SCAN+rVV10", "program": "dft", "energy_above_hull_meV_per_atom": 33, "magnetic_order": "antiferromagnetic"}, "notes_on_the_results": {"notes": ["By Löwdin's projections, Cu's d orbitals hold 9.57 electrons, and dxy + dx²−y² − (dxz + dyz)/2 − dz² is −0.36, with z along the axis of Vzz. These counts move charge from anions to cations, so they compare only between sites with like neighbours, and to about 0.03 electron. A positive imbalance makes Vzz more positive, but uneven p orbitals, which aren't counted, often outweigh it.", "The remaining notes are on the crystal's structure and ground state.", "The crystal's relaxation moved far from the starting structure."]}, "run_times": {"this_property": ["r²SCAN+rVV10 single point with electric field gradients (18 atoms, 100 k-points, spin-polarised): 21 s on 16 vCPUs (AMD EPYC).", "r²SCAN+rVV10 single point (18 atoms, 100 k-points, spin-polarised): 66 s on 16 vCPUs (Intel Xeon).", "Together these used 23 vCPU-minutes."]}}